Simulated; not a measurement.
{"formula": "KBi2CuS4", "space_group": "Cmc2_1", "property": "orbital make-up of the electronic states", "method": {"name": "r²SCAN, with Löwdin's projections of the states", "program": "our DFT code", "known_error": "In our tests on 61 crystals, our DFT code and VASP agreed within 0.05 eV on a centre and 1 point on a share nine times in ten, but another choice of orbitals often changes a share by 10 to 60% of itself, and typically moves a centre by 0.1 eV, or by 0.3 for an early metal's d and 0.7 for a metal's p."}, "notes": ["Our DFT code projects the states on free atoms' orbitals, made orthogonal by Löwdin's method, and our own script averages over energy, so counts and shares are approximate.", "A shell's centre is the mean energy of the middle 80% of its filled states, over all its element's atoms, and its marks are the means around their 10% and 90% points. Its count includes its share of the bonds, so a formally empty shell has one too.", "Energies are from the valence-band top, and states are counted down to −12 eV, or −17 for K 3p, Bi 6s, Bi 6p and S 3p. A shell may have gaps between its marks, so its centre is a mean and needn't be a level. Weight in a distant band can pull a mark far out, and the centre too.", "The shares of the highest filled and the lowest empty state are means over any states that are degenerate with them. Those within 0.3 eV can differ, since a flatter band nearby can outweigh that state.", "The rest of the states lies in shells that aren't named, such as most elements' outer s, or in no orbital, as between the atoms. Most metals' empty p shells aren't projected on, so their neighbours' counts and shares take in part of that weight.", "These states are calculated without spin–orbit coupling, which would split Bi 6p, and could mix or swap the make-up of the band edges.", "The remaining notes are on the crystal's structure and ground state.", "The ground state's two gaps alone don't show whether spin–orbit coupling has inverted the bands.", "r²SCAN puts Cu's and Ag's filled d levels too high, so such a compound's gap is typically 0.6 to 1.1 eV too narrow, and can close.", "With spin–orbit coupling a gap in r²SCAN is usually too narrow, unless the bands are inverted, so it needn't be nearer the real one than the gap without."], "structure": {"cell": {"a": 4.022, "b": 13.821, "c": 14.33}, "sites": [["K", "4a", 0, 0.1112, 0], ["Bi", "4a", 0, 0.3493, 0.2098], ["Bi", "4a", 0, 0.3817, 0.827], ["Cu", "4a", 0, 0.1486, 0.5262], ["S", "4a", 0, 0.0158, 0.78], ["S", "4a", 0, 0.2546, 0.373], ["S", "4a", 0, 0.2671, 0.6431], ["S", "4a", 0, 0.4289, 0.0065]], "relaxed_in": "r²SCAN", "starting_structure": "a measured one from the Crystallography Open Database"}, "values": {"filled_shells": {"K 3p": {"electrons_per_atom": 6.0, "centre_eV": -13.82, "lower_mark_eV": -14.0, "upper_mark_eV": -13.5}, "Bi 6s": {"electrons_per_atom": 1.9, "centre_eV": -10.6, "lower_mark_eV": -14.2, "upper_mark_eV": -3.7}, "Bi 6p": {"electrons_per_atom": 2.2, "centre_eV": null, "lower_mark_eV": null, "upper_mark_eV": -2.0}, "Cu 3d": {"electrons_per_atom": 9.8, "centre_eV": -1.6, "lower_mark_eV": -3.4, "upper_mark_eV": -0.5}, "S 3p": {"electrons_per_atom": 4.8, "centre_eV": -2.94, "lower_mark_eV": -5.3, "upper_mark_eV": -1.0}}, "shares_within_0.3_eV_of_the_valence_band_top_percent": {"Cu 3d": 50, "S 3p": 43, "Bi 6p": 1, "Bi 6s": 1, "the rest": 4}, "shares_within_0.3_eV_of_the_conduction_band_bottom_percent": {"Bi 6p": 67, "S 3p": 12, "Cu 3d": 2, "Bi 6s": 1, "the rest": 19}, "shares_of_the_highest_filled_state_percent": {"Cu 3d": 53, "S 3p": 44, "the rest": 2}, "shares_of_the_lowest_empty_state_percent": {"Bi 6p": 68, "S 3p": 9, "Cu 3d": 3, "Bi 6s": 1, "the rest": 19}}, "ground_state": {"method": "r²SCAN", "program": "our DFT code", "energy_above_hull_meV_per_atom": 1, "magnetic_order": "none"}, "notes_on_the_results": {"notes": ["Part of Bi 6p lies far down, among the s bands, which pull its lower mark down to −12.7 eV, and can pull its centre too, which comes out at −4.93 eV, so neither is given as a value.", "The highest energy at which K 3p holds most of the states is −13.63 eV, with no empty range between that and the next filled states."]}, "run_times": {"this_property": ["Our DFT code, r²SCAN single point with density of states (16 atoms, 192 k-points, 784-point k-mesh for the density of states): 77 s on 16 vCPUs (AMD EPYC)."]}}